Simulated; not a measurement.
{"formula": "La3GdO", "space_group": "Pm-3m", "property": "plasma frequency and Fermi velocity", "method": {"name": "r²SCAN+rVV10", "program": "The DFT code and BoltzTraP2 26.3.1", "known_error": "In our tests on 28 metals, its plasma frequencies missed the measured ones by 13% in the median and were mostly too high, most of all in the magnets Fe and FeSn, at 1.7 and 2.6 times the measured."}, "notes": ["BoltzTraP2 interpolated the bands from 195 irreducible k-points. The sums over the Fermi surface are at 300 K, without spin–orbit coupling, averaged over magnetic domains. The plasma frequency is Drude's, unscreened. All electrons are taken to have one mean free path λ, which isn't calculated. Correlations that make electrons heavier are left out.", "These are the figures of the magnetic order that is given, and can change much with that order."], "caution": "The crystal's structure or ground state is in some doubt; see the notes after the results.", "values": {"plasma_frequency_eV": 3.1, "rms_fermi_velocity_1e5_m_per_s": 3.71, "resistivity_times_mean_free_path_1e-16_ohm_m2": 20.4}, "structure": {"cell": {"a": 5.173}, "sites": [["La", "3c", 0, 0.5, 0.5], ["Gd", "1a", 0, 0, 0], ["O", "1b", 0.5, 0.5, 0.5]], "relaxed_in": "r²SCAN+rVV10", "starting_structure": "a calculated one from the Alexandria database"}, "ground_state": {"method": "r²SCAN+rVV10", "program": "dft", "energy_above_hull_meV_per_atom": 0, "magnetic_order": "antiferromagnetic"}, "notes_on_the_results": {"notes": ["The remaining notes are on the crystal's structure and ground state.", "In its magnetic order, a distortion strains the crystal by up to 0.3%, which is averaged out in the structure that is given.", "r²SCAN+rVV10 can choose the wrong magnetic order in a metal."]}, "run_times": {"this_property": ["r²SCAN+rVV10 single point with band energies, 5 runs (10 atoms, 320 k-points, spin-polarised): from 19 s (bands at 42 k-points) to 42 s (bands at 320 k-points) on 16 vCPUs (AMD EPYC), summing to 2.6 min.", "BoltzTraP2, band interpolation and Boltzmann transport, 3 runs (10 atoms): from 3 s (20 bands, 42 irreducible k-points) to 4 s (20 bands, 195 irreducible k-points) on 4 vCPUs (AMD EPYC), summing to 11 s.", "Together these used 42 vCPU-minutes."]}}